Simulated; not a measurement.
{"title": "Selective deposition: Ru(tmm)(CO)₃ [tricarbonyl(trimethylenemethane)ruthenium] on a layer of the inhibitor SiMe₃(NMe₂) [(dimethylamino)trimethylsilane] on Cu₂O(100) with 5.6 bridging OH per nm² (a model of copper's native oxide)", "layer": {"each_molecule_binds_by": "SiMe₃(NMe₂) + H* → SiC₃H₉* + C₂H₇N", "molecules_in_the_full_cell": 4, "molecules_per_nm2": 2.8, "note": "The layer is taken as given here, whether or not it would form and last at a process's temperature."}, "notation": "A star marks what is bound to the surface, and an inhibitor's group is written as its formula in square brackets.", "series": [{"series": "Selective deposition: Ru(tmm)(CO)₃ [tricarbonyl(trimethylenemethane)ruthenium] on a layer of SiMe₃(NMe₂) [(dimethylamino)trimethylsilane] on each surface", "what_changes": "the surface"}, {"series": "Selective deposition: each precursor on a layer of SiMe₃(NMe₂) [(dimethylamino)trimethylsilane] on Cu₂O(100) with 5.6 bridging OH per nm² (a model of copper's native oxide)", "what_changes": "the precursor"}, {"series": "Selective deposition: Ru(tmm)(CO)₃ [tricarbonyl(trimethylenemethane)ruthenium] on a layer of each inhibitor on Cu₂O(100) with 5.6 bridging OH per nm² (a model of copper's native oxide)", "what_changes": "the inhibitor"}], "method": {"slab": "The slab was cut from the bulk crystal, with 4 planes of Cu, and an H on each outer O of both sides, so that every Cu is Cu(I) with two bonds. The whole slab was relaxed, and its lower half then held. Three anneals of 1.5 ps from 550 K in r²SCAN+rVV10 found no lower form. Learned potentials proposed the layer's packing. For this record DFT relaxed all but the 56 held atoms of the slab's 168 (Cu₆₄Si₄C₁₂H₄₈O₄₀), in a periodic cell of 11.96 by 11.96 Å at 90° (1.43 nm²) that is 30 Å high. Those atoms and that height are the full layer's.", "dft": "Plane-wave PAW DFT, with a cutoff of 540 eV (around which the plane waves fade out), the Γ point alone, Gaussian smearing of 0.01 eV and a dipole correction. Each gas is one molecule in a box, at the same cutoff. Structures were converged on r²SCAN+rVV10's own forces, to 0.05 eV/Å, or at worst 0.1, unless a doubt says otherwise, by our optimiser, in which a learned potential only chooses the next point. Each energy is then a single point with a search for lower electronic states, magnetic ones included. The values in HSE06-D3(BJ), optB88-vdW and rev-vdW-DF2 are such single points on r²SCAN+rVV10's structures, and not those methods' own minima or saddles.", "search": "The structures were proposed by the potential PET-MAD (PET-MAD-S 1.6, learned from r²SCAN without spin), with D3(BJ) added. For binding, the whole precursor was dropped on the layer from up to 30 starts, and the lowest were briefly annealed with the layer. A reaction's own start counts as bound too, unless the potential's way in to it has a hump that would hinder it. A lower start behind such a hump is noted, or listed as a reaction if it binds by over 1.8 eV. Each search's energies count from the lowest, in DFT, of a few forms of the layer alone, among them any lower one that it had itself made. These reactions were searched, unless a note says otherwise: the sort that is fastest on the clean face and up to two others, at the roomiest places that the layer leaves, and the likeliest of a few sorts of attack on the inhibitor. For each, the precursor was lowered into the layer from up to 30 starts, held with its bonds half made, and annealed. The lowest structures were climbed to saddles, or scanned along those bonds. Where the top was low, the precursor was also drawn back out by stages, to look for a higher point on its way in. DFT then converged the best path's top and its products, but didn't follow the path between them. A saddle has a negative curvature in DFT along the reacting bonds, and may have soft unstable motions besides. Where none was reached, the top is a structure that springs held, without the springs' energy, which can lie above or below the true saddle. Where the way in has a top too, the values are for the one whose free energy at 500 K is estimated to be higher, and each rate takes whichever is higher by its own method and temperature. A second learned potential also annealed some of the best structures, and its structure is used where DFT found that clearly lower. A lower pose or path, or another reaction altogether, may exist.", "states": "All of these are r²SCAN+rVV10's, unless a key names another method. An atom's number is its place in the cell, and a bonded neighbour is any atom within about 1.3 times the sum of the covalent radii, which at a saddle can be a mere contact. Energies count from the surface before the step, with any arriving gas far away. A slab's gap and edges are those of the whole thin slab at its k-points, surface states and underside included, so they aren't the material's own. The dipole is the whole cell's, and is positive where its positive end is on top. The room above a site is the mean distance to the inhibitors' nearest heavy atom from points 1.5, 3 and 4.5 Å above it, each counted up to 6 Å. Positions are those of the precursor and the atoms that hold it, with the vacuum along +z.", "rates": "Rates are by transition-state theory, from each named method's energies on r²SCAN+rVV10's structures, with a value for each temperature. The spread is the range of the methods' logarithms. rev-vdW-DF2 and optB88-vdW are close kin, so their agreement shows little. Gases are ideal, with their translation, rigid rotation, symmetry number and spin. Calculated vibrations are r²SCAN+rVV10's harmonic ones, of the whole molecule and of the surface's light atoms that it engages. A small imaginary one counts as real, and any under 50 cm⁻¹ is raised to that. Estimated vibrations come from a rule of ours, which turns a gas's rigid motions into soft vibrations and is fitted to calculated ones, so their prefactors are only typical ones. On 919 calculated states, most of them outside that fit, it misses the free energy's thermal part by 12% on average (about 13-fold in a rate at 280 °C), and by far more with bulky ligands, so it's shifted to match a like calculated state where there is one. For a bulky precursor that is bonded or reacting on an insulator's layer, that shift instead comes from fits of ours to how tightly its structure is held, made on about 4,000 calculated states. With each face left out in turn, they miss those states' thermal part by 5% on average (about threefold in a rate at 250 °C). They're less sure in the most crowded states, and at a top that is no saddle. Every site is taken to cover 0.2 nm², to match the calculated one, to ignore its neighbours and to trap each molecule that strikes it while it's empty. Desorption follows from that by detailed balance. “At once” marks a constant over kT/h, about 10¹³ s⁻¹, where this theory fails and no spread is given. A reaction's rate is how fast an unreacted site is converted for good, if that were its only reaction. A product can fall back until its by-product leaves, or until a further step uses it up, which is assumed to take a second. Only the time that a site spends unreacted is counted, so a rate can exceed that step's. The rate includes the wait for a molecule, so it can't exceed the collisions, and methods that all reach that limit may still differ on the barrier. Tunnelling, other conformers and a weakly bound molecule's free gliding are left out, so the spread isn't the whole error. These are single steps on an ideal face, and not rates of growth."}, "known_errors": ["This method's transition states missed our check against measurements: r²SCAN+rVV10 put 18 of 19, mostly of small molecules on silicon and metals, lower against the gas than experiments do, and was off by 0.38 eV on average (76% of their mean size, or 3.7 decades in a rate at 250 °C), and rev-vdW-DF2 by 0.30 eV (59%). A second check judged r²SCAN+rVV10's mean errors by pass marks that we fixed beforehand. Its measurements are mostly of small molecules, and its desorptions mostly of weakly bound ones, near 200 K. The 55 free-energy barriers to desorption from metals were 22% off, mostly too high, which passes, but is no better than guessing one value for all (rev-vdW-DF2 was 30% off, mostly too low, and misses). Without Au and Ag r²SCAN+rVV10's error is 32%, which would miss. The 31 on bare oxides and graphite were 18% off, which passes (rev-vdW-DF2 was 29% off, and misses). The 20 prefactors of desorption were 1.5 decades off, mostly too high, which only just passes, but is no better than guessing one value for all. The 16 free-energy barriers to a first reaction on metals were 26% off, mostly too low, which misses (rev-vdW-DF2 was 26% off, mostly too low, and misses). The 14 free-energy barriers to a layer's decomposition on metals were 51% off, mostly too high, which misses, and is no better than guessing one value for all (rev-vdW-DF2 was 50% off, and misses). The worst was four times too high, in a perfect layer that left its fragments no free site, and 3 more layers gave no value. The 10 chances that a precursor reacts at a collision were 4.2 decades off, too high in 8, which misses, and is no better than guessing one value for all (rev-vdW-DF2 was 4.0 decades off, too high in 8, and misses). About half of those references are our estimates from the dose that saturates a face, whereas the calculation is for its best site. The 12 chances that H₂ or CH₄ reacts at a collision with a metal were 1.6 decades off, too high in 12, which passes (rev-vdW-DF2 was 1.0 decades off, too high in 10, and passes). The 43 full layers' densities were 27% off, which misses. On metals the outcome was right for 42 of 43 molecules that react on heating, and 18 of 27 that leave whole, which misses. Another 5 of its slowest cases hadn't ended. No rate was checked for a precursor of Mo, Ru or Hf, on a native oxide, or for any precursor on a layer.", "The layer is one packing in a small periodic cell, on an ideal slab, and a missing molecule repeats in every cell. A real layer has a range of gaps, and boundaries and dirt, and can spread aside to make room. A co-reactant can also change it, as by hydrolysing a silane's remaining ligands. So these numbers don't say whether a real film grows. No barrier in a layer has been checked against a measurement.", "Forty cases on layers were searched again, from another seed and with twice the effort. In r²SCAN+rVV10, 76 bound states moved by 0.06 eV on average (5% of the binding), and three were lower by 0.2 to 0.9 eV. 126 reactions' tops moved by 0.15 eV (13% of their mean distance from the gas's level): 12 were lower by 0.2 to 1.3 eV, and 14 higher by 0.2 to 1.0. So the fastest rate at 250 °C moved over a hundredfold on 17 of 75 faces. Both searches share their potentials and their rules for sites, and can miss the same path.", "Outside the rates, energies are electronic ones, extrapolated to no smearing, with no zero-point, thermal or entropy terms and no spin–orbit coupling. They hold for this slab and coverage, and the slab's size wasn't varied for this case.", "These are calculated steps on ideal slabs, and no forecast of whether or where a film grows, even where the methods agree. A rule that we built on such steps called 22 of 50 published cases of selective deposition rightly (44%), where always saying “no selectivity” gets 25."], "doubts": ["A real native oxide is disordered, can have Cu(II) at its top, and has the metal beneath it. This slab has none of those, and no Cu that lacks a bond."], "on_the_full_layer": {"the_layer_alone": {"room_above_the_roomiest_site_Å": 2.7, "gap_eV": {"r²SCAN+rVV10": 1.16, "HSE06-D3(BJ)": 2.4}, "band_edges_from_the_vacuum_eV": {"r²SCAN+rVV10": {"highest_filled": -3.82, "lowest_empty": -2.66}, "HSE06-D3(BJ)": {"highest_filled": -4.59, "lowest_empty": -2.18}}, "dipole_e_Å": 0.27}, "binding": {"value": {"quantity": "adsorption energy of the whole precursor, which is negative where it binds", "eV": {"r²SCAN+rVV10": -0.33, "HSE06-D3(BJ)": -0.38, "optB88-vdW": -0.45, "rev-vdW-DF2": -0.28}, "agreement": "The slab's 4 methods with dispersion agree on the sign, and span 0.17 eV, or 52% of r²SCAN+rVV10's value."}, "held_by": "no bond or hydrogen bond, going by distances", "shortest_distances_Å": {"its C to an inhibitor's H": 2.8}, "height_of_its_Ru_above_the_undisturbed_layer's_highest_heavy_atom_Å": 3.8, "bader_charge_of_the_bound_molecule_e": -0.02}, "reactions": [{"sort": "loss of its CO to the gas", "equation": "Ru(tmm)(CO)₃ → Ru(tmm)(CO)₂* + CO"}, {"sort": "addition of the face's O–H to its tmm ligand and its Ru", "equation": "O–H* + Ru(tmm)(CO)₃ → O–Ru(CO)₃(tmm·H)*"}], "not_searched": ["No attack on the inhibitor was searched, since none of the usual sorts suits it and this precursor.", "The clean face's reaction Ru(tmm)(CO)₃ → C₇H₅O₃Ru* + H*, by C–H scission wasn't searched here."], "rates": {"celsius": [150, 250, 350], "gas_pressure_Pa": 10, "log10_collisions_with_a_site_per_second": [4.2, 4.2, 4.1], "the_whole_molecule": {"vibrations": "estimated", "entropy_of_adsorption_J_per_mol_K_at_250_C_and_1_bar": -184, "desorption": {"log10_rate_constant_per_second": {"r²SCAN+rVV10": ["at once", "at once", "at once"], "rev-vdW-DF2": ["at once", "at once", "at once"], "optB88-vdW": ["at once", "at once", "at once"], "HSE06-D3(BJ)": ["at once", "at once", "at once"]}}, "log10_share_of_sites_taken_if_it_did_not_react": {"r²SCAN+rVV10": [-10.7, -11.3, -11.6], "rev-vdW-DF2": [-11.4, -11.8, -12.1], "optB88-vdW": [-9.3, -10.1, -10.7], "HSE06-D3(BJ)": [-10.2, -10.9, -11.3], "spread": [2.1, 1.7, 1.4]}}, "reactions": [{"equation": "Ru(tmm)(CO)₃ → Ru(tmm)(CO)₂* + CO"}, {"equation": "O–H* + Ru(tmm)(CO)₃ → O–Ru(CO)₃(tmm·H)*"}]}}, "on_the_layer_with_one_molecule_missing": {"the_layer_alone": {"room_above_the_roomiest_site_Å": 4.7, "gap_eV": {"r²SCAN+rVV10": 1.16, "HSE06-D3(BJ)": 2.4}, "band_edges_from_the_vacuum_eV": {"r²SCAN+rVV10": {"highest_filled": -3.95, "lowest_empty": -2.79}, "HSE06-D3(BJ)": {"highest_filled": -4.72, "lowest_empty": -2.32}}, "dipole_e_Å": 0.18}, "binding": {"value": {"quantity": "adsorption energy of the whole precursor, which is negative where it binds", "eV": {"r²SCAN+rVV10": -0.77, "HSE06-D3(BJ)": -0.82, "optB88-vdW": -0.9, "rev-vdW-DF2": -0.58}, "agreement": "The slab's 4 methods with dispersion agree on the sign, and span 0.32 eV, or 42% of r²SCAN+rVV10's value."}, "held_by": "hydrogen bonding of its O to the face's H", "shortest_distances_Å": {"its O to the face's H": 2.13}, "height_of_its_Ru_above_the_undisturbed_layer's_highest_heavy_atom_Å": 0.8, "bader_charge_of_the_bound_molecule_e": -0.01}, "reactions": [{"sort": "loss of its CO to the gas", "equation": "Ru(tmm)(CO)₃ → Ru(tmm)(CO)₂* + CO", "outcome": "DFT converged a saddle, which in the learned potential leads from the whole precursor to the products. On the way in between the inhibitors, the potential found no hump that lay above both its own top of the reaction and a level 1.1 eV under the gas.", "values": [{"quantity": "energy of the saddle, from the layer and the gas apart", "eV": {"r²SCAN+rVV10": 0.93, "HSE06-D3(BJ)": 1.46, "optB88-vdW": 1.08, "rev-vdW-DF2": 1.43}, "agreement": "The slab's 4 methods with dispersion agree on the sign, and span 0.53 eV, or 57% of r²SCAN+rVV10's value."}, {"quantity": "barrier, from the bound precursor to the saddle", "eV": {"r²SCAN+rVV10": 1.69, "HSE06-D3(BJ)": 2.28, "optB88-vdW": 1.98, "rev-vdW-DF2": 2.01}, "agreement": "The slab's 4 methods with dispersion span 0.59 eV, or 35% of r²SCAN+rVV10's value."}, {"quantity": "that top less the same reaction's on the clean face, each from its own reactants apart, in its own cell and at its own best site, which needn't be the same one", "eV": {"r²SCAN+rVV10": 0.46, "HSE06-D3(BJ)": 0.43, "optB88-vdW": 0.42, "rev-vdW-DF2": 0.51}, "agreement": "The slab's 4 methods with dispersion agree on the sign, and span 0.09 eV, or 20% of r²SCAN+rVV10's value."}, {"quantity": "reaction energy with all the products on the surface, from the layer and the gas apart", "eV": {"r²SCAN+rVV10": 0.62, "HSE06-D3(BJ)": 1.11, "optB88-vdW": 0.84, "rev-vdW-DF2": 1.18}, "agreement": "The slab's 4 methods with dispersion agree on the sign, and span 0.56 eV, or 90% of r²SCAN+rVV10's value."}, {"quantity": "reaction energy with its last product in the gas, from the layer and the gas apart", "eV": {"r²SCAN+rVV10": 0.88, "HSE06-D3(BJ)": 0.85, "optB88-vdW": 0.8, "rev-vdW-DF2": 1.13}, "agreement": "The slab's 4 methods with dispersion agree on the sign, and span 0.33 eV, or 37% of r²SCAN+rVV10's value."}], "states": [{"state": "the reaction's top", "energy_eV": 0.93, "lengths_Å": {"Ru157–O104": 2.89, "Ru157–C170": 3.05}, "height_of_its_Ru_above_the_undisturbed_layer's_highest_heavy_atom_Å": -0.6, "bonded_neighbours_Å": {"O104": "H117 0.97, Cu88 1.84, Cu96 1.91", "Ru157": "C168 1.87, C172 1.87, C159 2.07, C160 2.14, C158 2.25, C161 2.29", "C170": "O171 1.15, Cu96 1.75"}, "bader_charges_e": {"O104": -1.19, "Ru157": 0.83, "C170": 0.97}, "gap_eV": {"r²SCAN+rVV10": 1.04, "HSE06-D3(BJ)": 2.09}, "dipole_e_Å": 0.03}, {"state": "the products on the surface", "energy_eV": 0.62, "lengths_Å": {"Ru157–O104": 2.31, "Ru157–C170": 3.56}, "height_of_its_Ru_above_the_undisturbed_layer's_highest_heavy_atom_Å": -0.8, "bonded_neighbours_Å": {"O104": "H117 0.97, Cu88 1.89, Cu96 2.09, Ru157 2.31", "Ru157": "C172 1.86, C168 1.87, C159 2.07, C160 2.16, C161 2.24, C158 2.25, O104 2.31", "C170": "O171 1.14, Cu96 1.77"}, "bader_charges_e": {"O104": -1.17, "Ru157": 0.91, "C170": 1.02}, "gap_eV": {"r²SCAN+rVV10": 1.15, "HSE06-D3(BJ)": 2.38}, "dipole_e_Å": -0.09}, {"state": "the surface without what leaves", "energy_eV": 0.88, "lengths_Å": {"Ru157–O104": 2.27}, "height_of_its_Ru_above_the_undisturbed_layer's_highest_heavy_atom_Å": -0.6, "bonded_neighbours_Å": {"O104": "H117 0.97, Cu88 1.88, Cu96 1.88, Ru157 2.27", "Ru157": "C172 1.87, C168 1.87, C159 2.07, C160 2.16, C161 2.23, C158 2.25, O104 2.27"}, "bader_charges_e": {"O104": -1.16, "Ru157": 0.92}, "gap_eV": {"r²SCAN+rVV10": 1.14, "HSE06-D3(BJ)": 2.38}, "dipole_e_Å": -0.02}], "positions_Å": {"the reaction's top": "Cu88 -0.01 4.31 13.66; Cu96 -0.70 0.99 14.81; O104 0.18 2.65 14.43; H117 1.08 2.37 14.20; Ru157 0.01 2.69 17.32; C158 1.70 1.33 17.92; C159 1.99 2.72 17.95; C160 1.20 3.45 18.92; C161 2.10 3.39 16.71; H162 2.05 0.74 17.08; H163 1.54 0.80 18.85; H164 1.27 4.53 18.93; H165 1.00 2.99 19.88; H166 2.20 4.47 16.67; H167 2.50 2.84 15.86; C168 -1.23 1.96 18.51; O169 -1.86 1.58 19.39; C170 -1.44 0.25 16.21; O171 -2.00 -0.34 17.02; C172 -1.01 4.24 17.04; O173 -1.62 5.22 17.05"}}, {"sort": "addition of the face's O–H to its tmm ligand and its Ru", "equation": "O–H* + Ru(tmm)(CO)₃ → O–Ru(CO)₃(tmm·H)*"}], "not_searched": ["No attack on the inhibitor was searched, since none of the usual sorts suits it and this precursor.", "The clean face's reaction Ru(tmm)(CO)₃ → C₇H₅O₃Ru* + H*, by C–H scission wasn't searched here."], "rates": {"celsius": [150, 250, 350], "gas_pressure_Pa": 10, "log10_collisions_with_a_site_per_second": [4.2, 4.2, 4.1], "the_whole_molecule": {"vibrations": "estimated", "entropy_of_adsorption_J_per_mol_K_at_250_C_and_1_bar": -184, "desorption": {"log10_prefactor_per_second_at_250_C": 17.6, "arrhenius_activation_energy_eV_at_250_C": {"r²SCAN+rVV10": 0.66, "rev-vdW-DF2": 0.47, "optB88-vdW": 0.78, "HSE06-D3(BJ)": 0.71}, "log10_rate_constant_per_second": {"r²SCAN+rVV10": [9.7, 11.2, 12.2], "rev-vdW-DF2": [11.9, 13.0, "at once"], "optB88-vdW": [8.2, 10.0, 11.2], "HSE06-D3(BJ)": [9.1, 10.7, 11.8], "spread": [3.7, 3.0, null]}}, "log10_share_of_sites_taken_if_it_did_not_react": {"r²SCAN+rVV10": [-5.5, -7.1, -8.1], "rev-vdW-DF2": [-7.7, -8.9, -9.6], "optB88-vdW": [-4.0, -5.9, -7.1], "HSE06-D3(BJ)": [-4.9, -6.6, -7.7], "spread": [3.7, 3.0, 2.5]}}, "reactions": [{"equation": "Ru(tmm)(CO)₃ → Ru(tmm)(CO)₂* + CO", "vibrations": "calculated and estimated", "over_its_transition_state_from_the_bound_molecule": {"log10_prefactor_per_second_at_250_C": 11.9, "arrhenius_activation_energy_eV_at_250_C": {"r²SCAN+rVV10": 1.68, "rev-vdW-DF2": 1.99, "optB88-vdW": 1.96, "HSE06-D3(BJ)": 2.26}, "log10_rate_constant_per_second": {"r²SCAN+rVV10": [-8.1, -4.3, -1.7], "rev-vdW-DF2": [-11.9, -7.4, -4.3], "optB88-vdW": [-11.5, -7.0, -4.0], "HSE06-D3(BJ)": [-15.1, -9.9, -6.4], "spread": [7.0, 5.6, 4.7]}}, "log10_reverse_rate_constant_per_second": {"r²SCAN+rVV10": [9.4, 10.1, 10.5], "rev-vdW-DF2": [10.1, 10.7, 11.0], "optB88-vdW": [10.2, 10.7, 11.0], "HSE06-D3(BJ)": [8.9, 9.7, 10.2], "spread": [1.3, 1.0, 0.8]}, "desorption_of_its_by_product": "at once", "log10_chance_that_a_colliding_molecule_reacts_before_it_leaves": {"r²SCAN+rVV10": [-17.8, -15.5, -13.9], "rev-vdW-DF2": [-23.8, -20.4, -18.0], "optB88-vdW": [-19.7, -17.0, -15.2], "HSE06-D3(BJ)": [-24.2, -20.7, -18.2], "spread": [6.4, 5.2, 4.3]}, "log10_rate_per_site_per_second_if_it_were_the_only_reaction": {"r²SCAN+rVV10": [-13.6, -11.4, -9.8], "rev-vdW-DF2": [-19.6, -16.2, -13.9], "optB88-vdW": [-15.5, -12.9, -11.1], "HSE06-D3(BJ)": [-20.0, -16.5, -14.1], "spread": [6.4, 5.1, 4.3]}}, {"equation": "O–H* + Ru(tmm)(CO)₃ → O–Ru(CO)₃(tmm·H)*"}]}}, "run_times": ["annealing of the layer with the learned potential PET-MAD and D3(BJ), 2 runs (156 to 168 atoms): 447 to 782 s each on 16 vCPUs (AMD EPYC).", "search for the precursor's poses on the layer with the learned potential PET-MAD and D3(BJ), 2 runs (173 to 185 atoms): 864 to 942 s each on 16 vCPUs (AMD EPYC, Intel Xeon).", "search for the precursor's reaction in the layer with the learned potential PET-MAD and D3(BJ), 4 runs (173 to 185 atoms): 2,253 to 2,711 s each on 16 vCPUs (AMD EPYC, Intel Xeon).", "r²SCAN+rVV10 relaxation of a molecule in the DFT code, with the learned potential PET-MAD choosing the steps, 2 runs (2 to 17 atoms): 14 to 42 s each on 8 vCPUs (AMD EPYC).", "r²SCAN+rVV10 single point of a molecule in the DFT code, with a search for lower electronic states, 2 runs (2 to 17 atoms): 18 to 45 s each on 8 vCPUs (AMD EPYC).", "r²SCAN+rVV10 relaxation, with the learned potential PET-MAD choosing the steps, 15 runs (156 to 185 atoms): 32 to 183 s each on 16 vCPUs (AMD EPYC, Intel Xeon).", "anneals by molecular dynamics, and relaxations with a learned potential, and not DFT, 5 runs (173 to 185 atoms): 67 to 180 s each on one shared H100.", "r²SCAN+rVV10 single point, with a search for lower electronic states, 11 runs (156 to 185 atoms): 153 to 1,112 s each on 16 vCPUs (AMD EPYC, Intel Xeon).", "r²SCAN+rVV10 held relaxation, with the learned potential PET-MAD choosing the steps, 2 runs (185 atoms): 77 to 109 s each on 16 vCPUs (AMD EPYC).", "rev-vdW-DF2 single point, with a search for lower electronic states, 2 runs (156 to 168 atoms): 83 to 104 s each on 16 vCPUs (AMD EPYC).", "optB88-vdW single point, with a search for lower electronic states, 2 runs (156 to 168 atoms): 134 to 457 s each on 16 vCPUs (Intel Xeon).", "HSE06-D3(BJ) single point, with a search for lower electronic states, 2 runs (156 to 168 atoms): 26 to 29 s each on one H100.", "rev-vdW-DF2 single point of a molecule in the DFT code, with a search for lower electronic states, 2 runs (2 to 17 atoms): 12 to 36 s each on 8 vCPUs (AMD EPYC).", "optB88-vdW single point of a molecule in the DFT code, with a search for lower electronic states, 2 runs (2 to 17 atoms): 10 to 38 s each on 8 vCPUs (AMD EPYC).", "HSE06-D3(BJ) single point of a molecule in the DFT code, with a search for lower electronic states (17 atoms): 16 s on one H200.", "rev-vdW-DF2 single points on 3 structures in the DFT code, with a search for lower electronic states (185 atoms): 362 s on 16 vCPUs (Intel Xeon).", "optB88-vdW single points on 3 structures in the DFT code, with a search for lower electronic states (185 atoms): 250 s on 16 vCPUs (AMD EPYC).", "HSE06-D3(BJ) single points on 3 structures in the DFT code, with a search for lower electronic states (185 atoms): 91 s on one H100.", "r²SCAN+rVV10 search for a saddle in the DFT code, with the learned potential PET-MAD choosing the steps, 3 runs (173 atoms): 317 to 785 s each on 16 vCPUs (AMD EPYC, Intel Xeon).", "HSE06-D3(BJ) single point of a molecule in the DFT code, with a search for lower electronic states (2 atoms): 11 s on 8 vCPUs (AMD EPYC).", "rev-vdW-DF2 single points on 6 structures in the DFT code, with a search for lower electronic states (173 atoms): 495 s on 16 vCPUs (AMD EPYC).", "optB88-vdW single points on 6 structures in the DFT code, with a search for lower electronic states (173 atoms): 3,047 s on 16 vCPUs (Intel Xeon).", "HSE06-D3(BJ) single points on 6 structures in the DFT code, with a search for lower electronic states (173 atoms): 167 s on one H100.", "r²SCAN+rVV10 force constants by finite differences in the DFT code, 3 runs (156 to 173 atoms): 930 to 1,160 s each on 16 vCPUs (AMD EPYC, Intel Xeon).", "r²SCAN+rVV10 force constants by finite differences in the DFT code (17 atoms): 810 s on 8 vCPUs (AMD EPYC)."]}